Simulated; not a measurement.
{"property": "XPS core-level shifts at a defect", "host": "quartz-type GeO₂", "formula": "GeO2", "space_group": "P3_121", "defect": "Al on a site of Ge", "symbol": "Al_Ge(-1)", "charge": -1, "series": ["Core-level shifts of the host's atoms around a guest on a site of Ge in quartz-type GeO₂"], "method": "Every value is calculated by DFT, and not measured, in the plane-wave PAW program VASP 6.6.1. The cell has 126 sites, on a lattice from r²SCAN in our DFT code, with one mean-value k-point, a cutoff of 410 eV, a finer grid for the density than usual and the PAW files Al_GW, Ge_d_GW and O. The start is the lowest state of this charge in an earlier search of many sites, shapes and spins, in r²SCAN and HSE06. Its relaxation is in the meta-GGA r²SCAN, as a closed shell. That state's bonds, charges and core levels are used to choose at most three atoms, within 5.5 Å of the defect. On that structure, r²SCAN, the screened hybrid HSE06 and the GGA PBEsol give each one's binding energy as the difference of two total energies (ΔSCF), without and with a whole core hole. Its electron leaves the cell, the valence electrons relax, and the atoms and the other core electrons are held. The hole has no spin, and there is no spin–orbit coupling. Such an energy holds a constant of the PAW file, so only its shift is given, from a reference in the same supercell. Our own code aligns each cell with the perfect one by its far atoms' core levels, and takes out the potential of a charged defect's images, as Kumagai and Oba's point charges (Phys. Rev. B 89, 195205) in the crystal's calculated static permittivity. Bader charges are from critic2, with the smooth valence density summed in the whole density's basins, so they can differ from all-electron ones. The warm-ups start from neutral atoms' density, which in a charged cell draws a harmless warning from VASP's mixer (BRMIX).", "definitions": "A positive shift is to a higher binding energy. It's that between two peaks of one sample, with one Fermi level, in the limit of few defects. A defect that moves the Fermi level also moves all the peaks together, which isn't counted. A charged defect's own potential is counted, with no screening by free carriers or by a nearby defect of the other sign. The initial-state part is from the Kohn–Sham core level in the ground state, and the screening part is the rest, which is negative where the electrons screen the hole better than at the reference. The final state is the one that an SCF with a closed shell reached, and there are no satellites, widths or intensities. Few atoms lie beside a dilute defect, so a shift doesn't show that its peak could be seen. A small v is a vacancy.", "lab_check": "This method missed its lab check, whose mark was a mean miss of 25%. On 36 shifts of a host's atom with one or two known bonds changed, r²SCAN's mean miss was 0.63 eV, or 56% of the measured shifts' mean size (59% in HSE06 and 52% in PBEsol). Of the 34 that were measured at 0.3 eV or more, it gave 33 the right sign and 1 almost no shift, but it gave the smaller shift of Si–H in silicon the wrong sign. All are lines of O, C, Si, Ge or As, so no metal's line was checked, and none was measured at a lone defect in a bulk crystal. They are of the same bond at a surface, at an interface or in a film, where its strain, screening and charge differ. Our shift was too large in 13 of the 14 where our defect was charged (mostly O–H), and too small in 15 of the 22 where it was neutral. On 6 shifts between two forms of a guest, mostly in heavily doped or implanted samples, r²SCAN's mean miss was 2.55 eV (89%), with every sign right. Most of that miss is from two shifts in SiO₂ between forms of opposite charge, which it made about 2.5 times too large.", "known_error": "In our tests in r²SCAN, a cell about twice as large moved 35 shifts at 16 charged defects by a mean 0.02 eV (1.5% of their mean size) and at most 0.08, and 12 shifts at 6 neutral ones by a mean 0.04 eV (6%) and at most 0.15, at a deep defect in silicon. A cutoff of 600 eV with harder PAW files for the light elements moved 20 shifts by a mean 0.01 eV (0.7%). Like atoms' core levels in the perfect cells differ by up to 0.04 eV, and mostly by under 0.01, so a shift of under 0.1 eV means little. Searching 61 defects again, with three times the random moves, found a lower state at 7 of their 183 stable charges (4%).", "notes": ["Al's own line isn't given, as this defect is the reference for Al's other forms in this crystal."], "lines": [{"line": "O 1s", "atom": "O5", "which": "the O whose bonds the defect changes most, or one of several such, which is on or near a site of its own, 1.8 Å from the nearest part of the defect", "neighbours_in_r²SCAN": "1 Ge at 1.71 Å and 1 Al at 1.75 Å", "Bader_charge_in_r²SCAN_e": -1.4, "against": "the line of O in the perfect crystal", "shift_eV": {"r²SCAN": -1.66, "HSE06": -1.72, "PBEsol": -1.62}, "agreement_between_methods": "The three methods agree on the sign. They span 0.10 eV, or 6% of their mean size.", "parts_in_r²SCAN_eV": {"initial_state": -1.88, "screening": 0.22}, "alignment_and_images_included_in_r²SCAN_eV": -0.55, "reference_sites_in_r²SCAN": [{"neighbours": "2 Ge at 1.75 to 1.76 Å", "Bader_charge_e": -1.26}]}, {"line": "Ge 2p", "atom": "Ge8", "which": "of the Ge at and around the defect, the one with the largest initial-state shift, which is on or near a site of its own, 3.1 Å from the nearest part of the defect", "neighbours_in_r²SCAN": "4 O at 1.71 to 1.77 Å", "Bader_charge_in_r²SCAN_e": 2.51, "against": "the line of Ge in the perfect crystal", "shift_eV": {"r²SCAN": -0.92, "HSE06": -0.95, "PBEsol": -0.9}, "agreement_between_methods": "The three methods agree on the sign. They span 0.05 eV, or 5% of their mean size.", "parts_in_r²SCAN_eV": {"initial_state": -0.96, "screening": 0.04}, "alignment_and_images_included_in_r²SCAN_eV": -0.53, "reference_sites_in_r²SCAN": [{"neighbours": "4 O at 1.75 to 1.76 Å", "Bader_charge_e": 2.52}]}], "structure_in_r²SCAN": {"shape": "One Al lies on a 4-fold site of Ge, with 4 O at 1.75 Å.", "largest_force_eV_per_Å": 0.01, "triplet_above_the_closed_shell_at_this_structure_and_k_point_eV": 4.24, "nearest_and_most_shifted_atoms": {"columns": "atom, x, y and z (Å from the defect's middle), Bader charge (e), and initial-state shift (eV; Ge 2p and O 1s) from its own site in the perfect crystal, or for one of the defect's own atoms from its reference", "rows": ["Al1 0.000 0.000 0.000 +2.50 –", "O2 1.662 0.205 -0.493 -1.40 -1.86", "O3 -0.649 1.543 0.494 -1.40 -1.86", "O4 -0.827 -0.687 -1.384 -1.40 -1.88", "O5 -0.185 -1.057 1.386 -1.40 -1.88", "Ge6 -1.628 1.898 1.852 +2.50 -0.96", "Ge7 2.461 -0.460 -1.852 +2.50 -0.96", "Ge8 0.793 -2.365 1.879 +2.51 -0.96", "Ge9 -2.449 -0.490 -1.875 +2.51 -0.96", "O10 -0.659 2.287 -2.405 -1.26 -0.57", "O11 2.310 0.577 2.413 -1.26 -0.57", "O12 1.850 -2.807 0.531 -1.26 -0.75", "O13 -3.358 0.206 -0.526 -1.26 -0.75", "O14 -2.715 0.622 2.399 -1.26 -0.69", "O15 1.899 -2.038 -2.403 -1.26 -0.69", "O16 -0.689 2.279 3.305 -1.27 -0.66"]}, "primitive_cell_Å": ["4.9873 0.0000 0.0000", "-2.4936 4.3191 0.0000", "0.0000 0.0000 5.6746"], "supercell_matrix": [[0, 1, -2], [2, -1, 0], [-3, -2, 0]], "nearest_image_Å": 12.4}, "run_times": ["r²SCAN relaxation in VASP, with core levels and a triplet's single point (126 atoms): 1,452 s on 16 vCPUs (AMD EPYC).", "r²SCAN relaxation of the perfect cell in VASP, with core levels (126 atoms): 855 s on 16 vCPUs (AMD EPYC).", "r²SCAN single point in VASP, and its Bader charges in critic2, 2 runs (126 atoms): 465 to 512 s each on 16 vCPUs (AMD EPYC).", "r²SCAN single points without a core hole and with each, in VASP, from a semilocal warm-up, 3 runs (126 atoms): 599 to 827 s each on 16 vCPUs (AMD EPYC).", "HSE06 single point without a core hole, in VASP, from a semilocal warm-up, 2 runs (126 atoms): 1,327 to 1,550 s each on 16 vCPUs (AMD EPYC).", "HSE06 single point with a core hole, in VASP, from a semilocal warm-up, 4 runs (126 atoms): 1,235 to 1,992 s each on 16 vCPUs (AMD EPYC, Intel Xeon).", "PBEsol single points without a core hole and with each, in VASP, from a semilocal warm-up, 3 runs (126 atoms): 282 to 435 s each on 16 vCPUs (AMD EPYC, Intel Xeon).", "PBEsol single point without a core hole, in VASP, from a semilocal warm-up (126 atoms): 123 s on 16 vCPUs (AMD EPYC)."]}